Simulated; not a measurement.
{"formula": "Au5Zn4Sn", "space_group": "P4/mmm", "property": "Bader charges", "method": {"name": "r²SCAN, with Bader's analysis of the density", "program": "our DFT code", "known_error": "In our tests on over 100 crystals, our DFT code's and VASP's mean charges of an element differed by 0.01 e in the median, and by about 0.3 e at most, in perchlorates, where our DFT code's match a calculation with all the electrons."}, "notes": ["A Bader charge is not an oxidation state: in a salt it's usually smaller, and in an alloy it also counts how the atoms share the space.", "Our own script averages the atoms' charges, and gives any maximum of the density on a bond between two like atoms of a non-metal or metalloid to those atoms.", "Electrons between the atoms, as in an electride, count as an atom's unless the density has a maximum there.", "The values leave out spin–orbit coupling."], "values": {"mean_charges_e": {"Au": -0.6, "Zn": 0.64, "Sn": 0.47}, "mean_basin_volumes_Å3": {"Au": 20.5, "Zn": 11.4, "Sn": 20.4}}, "structure": {"cell": {"a": 3.226, "c": 16.19}, "sites": [["Au", "1a", 0, 0, 0], ["Au", "2g", 0, 0, 0.1867], ["Au", "2g", 0, 0, 0.3717], ["Zn", "2h", 0.5, 0.5, 0.0928], ["Zn", "2h", 0.5, 0.5, 0.2794], ["Sn", "1d", 0.5, 0.5, 0.5]], "relaxed_in": "r²SCAN", "starting_structure": "a calculated one from the Alexandria database"}, "ground_state": {"method": "r²SCAN", "program": "our DFT code", "energy_above_hull_meV_per_atom": 67, "magnetic_order": "none"}, "run_times": {"this_property": ["Our DFT code, r²SCAN single point with Bader charges (10 atoms, 512 k-points): 61 s on 4 vCPUs (Intel Xeon)."]}}